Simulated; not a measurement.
{"formula": "HfV2O6", "space_group": "C2/m", "property": "electronic permittivity and Born charges", "method": {"name": "HSE06 perturbation theory, with the ions held, on the structure from r²SCAN+U (U = 1 eV on V), in its magnetic order", "program": "dft", "known_error": "In our tests of HSE06 on 15 magnetic insulators, beside four in which it gave no value or didn't finish, the electronic permittivity was typically 6% from the measured one, and no crystal's mean error was much over 10%, except in two compounds of Eu, whose values were 20 and 51% too high."}, "notes": ["The indices and the reflectance, at normal incidence, hold well below the gap and above the vibrations, and the polarisability is by Clausius and Mossotti's relation. A single permittivity is a mean over directions, and the single index and the reflectance follow from the mean electronic permittivity. The principal indices are listed lowest first, and the birefringence is their spread.", "Tensors have x along a and y in the plane of a and b, and a Born tensor is that of the atom at its site's listed position, with a row for each direction of the field. An element's sites are numbered in the structure's order.", "The structure's stability wasn't tested in HSE06.", "The values leave out spin–orbit coupling.", "The remaining notes are on the crystal's structure and ground state.", "r²SCAN+U can choose the wrong magnetic order, or give one to a crystal that really has none.", "A U can give moments to a compound with one d electron that really has none, as it does the metal SrVO₃, and VO₂, whose ions really pair."], "caution": "Some of these results are doubtful; see the notes after them.", "values": {"electronic_permittivity": 4.09, "refractive_index": 2.02, "principal_refractive_indices": [1.949, 2.034, 2.083], "birefringence": 0.134, "reflectance_below_the_gap": 0.114, "electronic_polarisability_Å3_per_formula_unit": 14.8, "electronic_permittivity_tensor": [[3.92, 0, -0.23], [0, 4.14, 0], [-0.23, 0, 4.21]], "born_charges_e": [{"site": "Hf", "mean": 6.17, "tensor": [[6.34, 0, -1.35], [0, 6.28, 0], [-0.52, 0, 5.89]]}, {"site": "V", "mean": 4.03, "tensor": [[3.8, 0, -0.02], [0, 4.06, 0], [-0.4, 0, 4.24]]}, {"site": "O1", "mean": -2.32, "tensor": [[-3.7, 0, 2.05], [0, -0.87, 0], [2.15, 0, -2.39]]}, {"site": "O2", "mean": -2.13, "tensor": [[-0.7, 0, -0.01], [0, -3.48, 0], [-0.09, 0, -2.21]]}, {"site": "O3", "mean": -2.66, "tensor": [[-2.56, 0, -1.35], [0, -2.84, 0], [-1.41, 0, -2.58]]}]}, "structure": {"cell": {"a": 10.33, "b": 3.385, "c": 7.069, "beta": 97.7}, "sites": [["Hf", "2a", 0, 0, 0], ["V", "4i", 0.2534, 0, 0.677], ["O", "4i", 0.1188, 0, 0.7857], ["O", "4i", 0.1926, 0, 0.4003], ["O", "4i", 0.397, 0, 0.8784]], "relaxed_in": "r²SCAN+U (U = 1 eV on V)", "starting_structure": "a calculated one from the Alexandria database"}, "ground_state": {"method": "r²SCAN+U", "program": "dft", "energy_above_hull_meV_per_atom": 57, "magnetic_order": "antiferromagnetic"}, "notes_on_the_results": {"notes": ["Where the gap without exact exchange is narrow or closed, as it is here, HSE06's electronic permittivity can be far off."]}, "run_times": {"this_property": ["HSE06 single point (18 atoms, 40 k-points, spin-polarised): 6.0 min on 16 vCPUs (AMD EPYC).", "HSE06 DFPT permittivity and Born charges with their ground state (18 atoms, 40 k-points, spin-polarised): 39 min on 32 vCPUs (AMD EPYC).", "Together these used 22 vCPU-hours."]}}